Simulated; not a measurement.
{"formula": "C34H30N2NiO12", "space_group": "P-1", "property": "refractive index and optical absorption", "method": {"name": "r²SCAN+rVV10 by independent particles, moved to HSE06's gap, without excitons, local fields, phonons or spin–orbit coupling", "program": "dft", "known_error": "We have no test on magnets, and in our tests on 54 other crystals with direct gaps over 1.2 eV, it missed the refractive index measured below the gap by 3% on average."}, "notes": ["In a magnet one shift for all transitions is crude, and those within an ion's own shell, which colour many such crystals, are missing. Local fields would lower the index and the absorption most for light polarised perpendicular to its layers. In our tests on four layered semiconductors, that index less the one within the layers was 0.2 to 0.6 too high, so a large birefringence may be half the real one, and a small one many times too small or of the wrong sign.", "The onsets share the error of HSE06's gap. In our tests on 44 magnetic insulators of 3d metals, HSE06 missed the measured gap, mostly an edge of absorption, by 0.7 eV on average, and was usually too wide.", "Coordinates of k are in the reciprocal axes of the conventional cell.", "The remaining notes are on the crystal's structure and ground state.", "Without a U, the gap in r²SCAN+rVV10 of a compound with moments on an open d shell can be several times too narrow.", "r²SCAN+rVV10 can choose the wrong magnetic order, or give one to a crystal that really has none."], "caution": "The crystal's structure or ground state is in some doubt; see the notes after the results.", "structure": {"cell": {"a": 9.23, "b": 9.625, "c": 10.187, "alpha": 70.32, "beta": 63.76, "gamma": 89.06}, "sites": [["N", "2i", 0.1467, 0.1342, 0.0302], ["H", "2i", -0.0181, 0.8866, 0.3352], ["H", "2i", 0.012, 0.3069, 0.0173], ["H", "2i", 0.0507, -0.0086, 0.5913], ["H", "2i", 0.2102, 0.8444, 0.919], ["H", "2i", 0.2117, 0.9301, 0.7568], ["H", "2i", 0.2018, 0.4837, 0.0178], ["H", "2i", 0.1728, 0.8938, 0.3857], ["H", "2i", 0.2611, 0.54, 0.2635], ["H", "2i", 0.2713, 0.4196, 0.6965], ["H", "2i", 0.3012, 0.2651, 0.3387], ["H", "2i", 0.2922, -0.0268, 0.0555], ["H", "2i", 0.412, 0.6287, 0.9513], ["H", "2i", 0.4516, 0.8435, 0.6681], ["H", "2i", 0.4889, 0.6967, 0.3025], ["H", "2i", 0.5049, 0.8648, 0.9404], ["Ni", "1a", 0, 0, 0], ["C", "2i", 0.0222, 0.5982, 0.3531], ["C", "2i", 0.0645, 0.7125, 0.1936], ["C", "2i", 0.1282, 0.4219, 0.5129], ["C", "2i", 0.1224, 0.2739, 0.0232], ["C", "2i", 0.1455, 0.5196, 0.3683], ["C", "2i", 0.2298, 0.3731, 0.0217], ["C", "2i", 0.2701, 0.3507, 0.517], ["C", "2i", 0.2783, 0.0879, 0.0447], ["C", "2i", 0.3063, 0.8419, 0.491], ["C", "2i", 0.3302, 0.3597, 0.6185], ["C", "2i", 0.3507, 0.2771, 0.4136], ["C", "2i", 0.3718, 0.3275, 0.0294], ["C", "2i", 0.3913, 0.1788, 0.0463], ["C", "2i", 0.4539, 0.7767, 0.486], ["C", "2i", 0.4652, 0.2955, 0.6186], ["C", "2i", 0.4878, 0.215, 0.4111], ["C", "2i", 0.5045, 0.5746, 0.9784], ["O", "2i", 0.007, 0.1731, 0.8109], ["O", "2i", 0.0024, 0.9203, 0.4071], ["O", "2i", 0.1711, 0.6926, 0.0745], ["O", "2i", 0.2118, 0.945, 0.847], ["O", "2i", 0.2118, 0.878, 0.6011], ["O", "2i", 0.2825, 0.8579, 0.3692]], "relaxed_in": "r²SCAN+rVV10", "starting_structure": "a measured one from the Crystallography Open Database"}, "values": {"refractive_index_at_long_wavelengths": 1.78, "electronic_permittivity": 3.18, "refractive_index_at_589_nm": 1.85, "refractive_index_at_589_nm_by_polarisation": {"at 45° from c": 1.69, "at 25° from b": 1.87, "at 24° from a": 1.96}, "birefringence_at_long_wavelengths": 0.241, "birefringence_at_589_nm": 0.274, "abbe_number": 15, "onset_of_direct_absorption_at_1_per_μm_eV": 3.55, "onset_above_band_gap_eV": 0.26, "onset_of_direct_absorption_at_10_per_μm_eV": 3.6, "direct_absorption_at_589_nm_per_μm": 0, "efficiency_of_an_ideal_solar_cell_0.5_μm_thick_by_direct_absorption_percent": 1.3}, "ground_state": {"method": "r²SCAN+rVV10", "program": "dft", "energy_above_hull_meV_per_atom": 165, "magnetic_order": "ferromagnetic", "kind_of_order_is_decided_in_this_method": false}, "notes_on_the_results": {"notes": ["Every transition is moved up by 1.26 eV, which makes the least direct gap 3.30 eV, as in HSE06. That is also its band gap, to within 0.02 eV.", "The transition across r²SCAN+rVV10's least direct gap, at the zone-boundary point k = (0.5, 0, 0), is weak: its Kane energy 2|p|²/m is 0.04 eV, as a mean over polarisations. The first transition at that point whose mean Kane energy is 1 eV or more lies 0.77 eV higher.", "Some polarisation reaches 1 per μm at 3.31 eV, and at 4.24 eV all of them do, a spread of 0.93 eV. The first polarisation lies at 35° from c and the last at 21° from c, 55° apart. In between, the strongest absorption falls back to 0.02 per μm, at 3.48 eV.", "Up to 10 eV, the mean ε₂, smoothed by 0.1 eV, has 7 peaks, of which the lowest in energy and the most prominent are 0.90 at 3.7 eV, 3.5 at 4.5 eV, 3.0 at 5.1 eV and 4.5 at 6.7 eV.", "The remaining notes are on the crystal's structure and ground state.", "The magnetic order is undecided, since the lowest states are too close to rank with confidence. The spins lie 9.2 Å or more apart and hardly couple, so they would be paramagnetic at all but the lowest temperatures."]}, "run_times": {"this_property": ["HSE06 single point with band energies (79 atoms, 12 k-points, bands at 6 k-points, spin-polarised): 71 s on 32 vCPUs (AMD EPYC).", "r²SCAN+rVV10 single point with independent-particle optics (79 atoms, 4×4×4 k-mesh, 325 bands, k·p interpolation between the k-points, spin-polarised): 5.0 min on 16 vCPUs (AMD EPYC).", "r²SCAN+rVV10 single point with independent-particle optics (79 atoms, 4×4×4 k-mesh, 1 k-point for the optics, 106 empty bands, spin-polarised): 4.3 min on 16 vCPUs (AMD EPYC).", "Together these used 3.1 vCPU-hours."]}}